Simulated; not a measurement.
{"material": "Fm-3m Rh₂P(111) on R-3m As(0001)", "family": "joints between two conductors", "design": {"substrate": "As", "film": "Rh2P", "fit": 1}, "method": "One abrupt interface between two stoichiometric slabs in vacuum, at 0 K, with the film strained to the substrate. Indices are on the axes of each space group's standard setting. Each crystal was relaxed beforehand in r²SCAN+rVV10 in VASP. The learned potential PET-MAD ranked its faces and endings, and with D3 chose the arrangement, and but for magnetic metals and some other magnets set the film's thinning and inner displacements and each slab's far face, which DFT holds as they are. r²SCAN+rVV10 in our DFT code (PAW, 480 eV, dipole correction) relaxed up to 6 Å on each side of the interface, and the same atoms of each slab alone, for up to three pairs of endings. The values are those of the pair with the highest work of separation less the cost of its two cuts, which is the potential's less what the bare slabs gain in DFT.", "check_against_measurements": {"summary": "The works were compared with published values for 30 pairs. The 6 pairs of solid elements, whose values rest on estimated surface energies, were 0.27 J/m² off (root mean square), but the 24 of a metal on a carbide, nitride or boride, mostly measured as liquid drops and then raised by 28% (the median by which the solid metals' calculated surface energies exceed their liquids' measured surface tensions), were 1.3 J/m² too high on average, and their differences hardly beat predicting none (1.15 against 1.26 J/m²). The work functions of 41 faces, nearly all of elements, were 0.31 eV off, and 0.11 eV too low on average. Works between other compounds, and the distance, are unchecked. About a fifth of the library was added after this comparison: most of its magnets, ordered alloys and semimetals, every crystal of over 24 atoms, and those with Pr, Nd or a noble gas.", "properties": {"work of separation": {"bar": "missed, with an error in a change of 1.18 J/m², against a bar of 0.45 and 1.44 for predicting no change", "least_change_taken_as_resolved": "1.45 J/m²"}, "contact potential": {"bar": "missed, with an error in a change of 0.41 eV, against a bar of 0.30 and 0.82 for predicting no change", "least_change_taken_as_resolved": "0.45 eV"}}}, "warnings": ["Nothing tests how far the two crystals would react in time, or whether this interface could be grown. Other faces, endings or oxygen contents can give very different values."], "caution": "Some of these results are doubtful; see the notes after them.", "substrate": {"formula": "As", "space_group": "R-3m", "lattice_lengths_A": [3.765, 3.765, 10.711], "face": "(0001)", "cells_in_the_ending": 1, "outer_planes_before_relaxing": "As, As at 1.3 Å", "bare_work_function_eV": 4.43}, "film": {"formula": "Rh2P", "space_group": "Fm-3m", "lattice_lengths_A": [5.498, 5.498, 5.498], "face": "(111)", "cells_in_the_ending": 1, "outer_planes_before_relaxing": "Rh, P at 0.8 Å, Rh at 1.6 Å", "on_the_relaxed_bare_face": "each element's outermost atom lies at a depth of 0.0 Å for Rh and 0.8 Å for P", "note": "The lattice lengths are the unstrained crystal's, and the bare levels the strained film's.", "bare_work_function_eV": 4.66}, "fit": "1 cell of Rh₂P(111) on 1 of As(0001), with [1-10] along [1-210], in 12.3 Å² and 20 atoms; the film is strained by −3.1% and −3.1% in the plane and +4.5% along its normal", "values": {"work_of_separation_J_per_m2": 1.7, "shortest_distance_across_A": 2.39, "contact_potential_eV": 0.23}, "standard_errors": {}, "definitions": {"work_of_separation_J_per_m2": "The energy to part the interface into two relaxed slabs, with the film still strained.", "shortest_distance_across_A": "The shortest distance between an atom of the substrate and one of the film.", "contact_potential_eV": "The film's work function less the substrate's, on the bare faces that join."}, "search": ["the learned potential PET-MAD, with D3's dispersion, relaxed 32 placings, and has a work of separation of 1.82 J/m² for this one", "As ends, before relaxing and in one cell of its face, in As, As at 1.3 Å", "Rh₂P ends, before relaxing and in one cell of its face, in Rh, P at 0.8 Å, Rh at 1.6 Å"], "other_endings": [], "bonding": "shortest distance across 2.39 Å (Rh–As, the film's atom first); contacts within 1.17 times their covalent radii and 0.7 Å of both atoms' shortest: Rh–As 8.1 per nm² at 2.39 Å", "structure": {"cell_A": [[3.765, 0.0, 0.0], [-1.883, 3.261, 0.0], [0.0, 0.0, 40.32]], "symbols": "As As As As As As As As Rh P Rh Rh P Rh Rh P Rh Rh P Rh", "substrate_atoms": 8, "positions_from_the_learned_potential_A": [[0.0, 0.0, 7.24], [1.89, 1.09, 8.53], [0.0, 2.17, 10.83], [3.77, 0.0, 12.11], [1.88, 1.09, 14.4], [-0.0, 2.17, 15.7], [3.76, 0.0, 17.85], [1.87, 1.09, 19.15], [-0.0, 2.17, 33.08], [1.88, 3.26, 32.28], [1.88, 1.08, 31.43], [1.88, 3.26, 29.82], [1.88, 1.08, 28.98], [-0.01, 2.17, 28.15], [1.87, 1.08, 26.53], [-0.01, 2.17, 25.69], [1.88, 3.26, 24.86], [-0.01, 2.17, 23.24], [1.87, 3.26, 22.38], [1.87, 1.08, 21.54]], "relaxed_positions_A": [[0.0, 0.0, 7.24], [1.89, 1.09, 8.53], [0.0, 2.17, 10.83], [3.77, 0.0, 12.11], [1.88, 1.09, 14.4], [-0.0, 2.18, 15.68], [3.75, 0.0, 17.91], [1.87, 1.09, 19.21], [0.0, 2.17, 33.18], [1.89, 3.25, 32.37], [1.89, 1.08, 31.52], [1.88, 3.25, 29.91], [1.88, 1.08, 29.07], [0.0, 2.17, 28.24], [1.88, 1.08, 26.6], [-0.0, 2.17, 25.76], [1.88, 3.26, 24.93], [-0.0, 2.17, 23.28], [1.88, 3.26, 22.43], [1.88, 1.08, 21.6]], "largest_force_eV_per_A": 0.01}, "notes_on_the_results": {"warnings": ["As has few states at its Fermi level, which its faces, strain or doping can therefore move, and it's calculated without spin–orbit coupling."]}, "run_times": ["structure search with the learned potential PET-MAD and D3 (20 atoms): 72 s on 16 vCPUs (AMD EPYC).", "r²SCAN+rVV10 relaxation of a slab in our DFT code, 3 runs (8 to 20 atoms): 27 to 71 s each on 16 vCPUs (Intel Xeon).", "r²SCAN+rVV10 single point of a slab in our DFT code, 3 runs (8 to 20 atoms): 28 to 105 s each on 16 vCPUs (Intel Xeon)."]}